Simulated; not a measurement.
{"pair": "Sc–As", "atomic_numbers": [21, 33], "series": ["Short-range repulsion between Sc and another atom", "Short-range repulsion between As and another atom"], "about": "The energy of two neutral atoms as they're pushed together, over that of the separate atoms in the same method. It sets how an ion scatters and slows in plasma etching, sputtering and implantation. Each value is that of the lowest electronic state found with the nuclei at rest. A real collision can be too fast to stay in that state, and can eject electrons, and in a solid the neighbours change the last few eV.", "method": "All-electron calculations in PySCF, spin-unrestricted, with scalar relativity (spin-free X2C), Gaussian nuclei, density fitting and no spin–orbit coupling. The basis is Dyall's uncontracted all-electron triple-zeta one, to which we added even-tempered diffuse functions, and d and f functions in its gaps. It has no counterpoise correction. Of the functionals, r²SCAN is the main one, and only ωB97M-V has a term for dispersion.", "search": "At each distance r²SCAN searched the spins and the numbers of filled σ, π, δ and φ orbitals, in the like double-zeta basis, with real orbitals and the symmetry C2v. It moved one electron at a time, tried the neighbouring distances' configurations and orbitals, and tried opposite spins on the two atoms. The other methods ranked up to twelve of its configurations within 2 eV of its lowest, in that basis. Its own lowest few and each of theirs were then run in the triple-zeta basis, where each method gives its lowest. They all start from r²SCAN's orbitals, so they can miss a state that it puts higher or lacks, as where Hartree–Fock would part the two spins further, or slide into another of the same symmetry. No solution's stability was tested, so one may be a saddle point, and too high. For each free atom, up to eight within 2 eV were run in every method. A d-block atom was also run from every high-spin filling of its s and d orbitals, and of their hybrids. Under about 100 eV, Hartree–Fock then made a like search of its own for the pair, and gives the lower of its two results. MP2 and CCSD(T) weren't run on that search's states.", "correlated_methods": "CCSD(T) is unrestricted MP2 in the triple-zeta basis, plus the difference between CCSD(T) and MP2 in the double-zeta one, without its highest empty orbitals. For the pair it's the lowest over the configurations that are lowest in r²SCAN, ωB97M-V or MP2. A run with an amplitude over 0.6 has broken down, and isn't counted, for the pair or for an atom. CCSD(T) also needs the same Hartree–Fock determinant in both bases. So under 100 eV it isn't given where a jump in the difference between their MP2 correlation energies suggests otherwise, as at about 0.2% of points. MP2 and CCSD(T) correlate the outer 34 of the 54 electrons, and are given only at distances where a gap still lies between those and the rest. In MP2 tests of four heavy pairs that freeze shallow shells, that raised the repulsion by up to 4% at 20 to 110 eV, and by up to 16% at a few eV.", "formulas": "ZBL, Kr–C and Molière aren't calculations of this pair. They're the general screened Coulomb formulas that simulators of sputtering and implantation use, with the last two on Firsov's screening length, as in SDTrimSP's manual (Mutzke et al., report IPP 2019-02).", "numerical_checks": "A sample of 89 pairs was searched again, about twice as widely. Atoms with open d shells are the hardest to search, and there is one such atom in 39 of those pairs, and two in 14. Of the sample's 1845 distances, the second search was over 0.05 eV lower at 5 (at worst by 0.08 eV, for Mg–La at 2.2 Å, or 4% of its energy of 2.11 eV), and the first at 4 (at worst by 0.12 eV, for Br–Zr at 2 Å, or 7.1% of its energy of -1.67 eV). At 24 test geometries of 12 pairs, a much finer grid, exact integrals on the same density, and dropping fewer nearly dependent functions each moved r²SCAN's repulsion by at most 0.004 eV, and at most 0.7%.", "lab_check": "This sort of pair hasn't been checked against measurements, which we have only for pairs of noble gases. Pairs of noble gases missed our check against 26 curves of 14 pairs, which were fitted to the scattering of fast beams between 1954 and 1974, and mostly come from one review (Leonas, Sov. Phys. Usp. 15, 266 (1973)). At the middles of those curves, from 0.4 to 78 eV, r²SCAN's closest approach is off by a mean 5.4% (the mark was 5%, the signed mean is +3.7% and the worst 13%), CCSD(T)'s by 5.4% and the ZBL formula's by 9.7%. In its changes between pairs, of a mean 0.61 Å, r²SCAN is off by 21% (the mark was a third), with the right sign in 219 of the 222 over 0.1 Å.", "doubts": ["Some of these results are doubtful; see the notes after them."], "free_atoms_in_r²SCAN": {"Sc": {"spin": 1, "highest_filled_level_eV": -3.69}, "As": {"spin": 3, "highest_filled_level_eV": -6.31}}, "energies_eV": [{"distance_Å": 0.25, "r²SCAN": 7590.4, "LDA": 7572.0, "PBE0": 7587.3, "ωB97M-V": 7591.7, "Hartree–Fock": 7601.1, "MP2": 7595.1, "CCSD(T)": 7595.9, "ZBL": 7606.1, "Kr–C": 7651.3, "Molière": 7592.7}, {"distance_Å": 0.3, "r²SCAN": 4928.6, "LDA": 4913.3, "PBE0": 4926.4, "ωB97M-V": 4930.0, "Hartree–Fock": 4938.3, "MP2": 4931.9, "CCSD(T)": 4933.0, "ZBL": 4962.8, "Kr–C": 5042.7, "Molière": 5159.9}, {"distance_Å": 0.35, "r²SCAN": 3388.4, "LDA": 3375.1, "PBE0": 3386.6, "ωB97M-V": 3389.7, "Hartree–Fock": 3397.5, "MP2": 3391.6, "CCSD(T)": 3392.4, "ZBL": 3377.5, "Kr–C": 3459.3, "Molière": 3670.9}, {"distance_Å": 0.4, "r²SCAN": 2429.1, "LDA": 2417.2, "PBE0": 2427.9, "ωB97M-V": 2430.6, "Hartree–Fock": 2439.7, "MP2": 2433.0, "CCSD(T)": 2434.0, "ZBL": 2375.8, "Kr–C": 2446.4, "Molière": 2698.1}, {"distance_Å": 0.45, "r²SCAN": 1722.6, "LDA": 1713.6, "PBE0": 1721.5, "ωB97M-V": 1723.9, "Hartree–Fock": 1729.0, "MP2": 1724.7, "CCSD(T)": 1725.2, "ZBL": 1716.1, "Kr–C": 1772.6, "Molière": 2030.7}, {"distance_Å": 0.5, "r²SCAN": 1229.3, "LDA": 1222.1, "PBE0": 1228.8, "ωB97M-V": 1230.8, "Hartree–Fock": 1235.0, "MP2": 1231.0, "CCSD(T)": 1231.6, "ZBL": 1266.9, "Kr–C": 1310.4, "Molière": 1555.6}, {"distance_Å": 0.6, "r²SCAN": 676.5, "LDA": 671.1, "PBE0": 676.5, "ωB97M-V": 678.0, "Hartree–Fock": 681.7, "MP2": 677.8, "CCSD(T)": 678.5, "ZBL": 727.0, "Kr–C": 751.8, "Molière": 947.5}, {"distance_Å": 0.7, "r²SCAN": 408.7, "LDA": 404.4, "PBE0": 409.0, "ωB97M-V": 410.2, "Hartree–Fock": 414.5, "MP2": 410.1, "CCSD(T)": 410.9, "ZBL": 439.4, "Kr–C": 453.9, "Molière": 597.1}, {"distance_Å": 0.8, "r²SCAN": 261.2, "LDA": 257.3, "PBE0": 261.6, "ωB97M-V": 262.7, "Hartree–Fock": 267.9, "MP2": 262.3, "CCSD(T)": 263.5, "ZBL": 276.1, "Kr–C": 284.8, "Molière": 385.0}, {"distance_Å": 0.9, "r²SCAN": 169.6, "LDA": 166.0, "PBE0": 170.1, "ωB97M-V": 171.1, "Hartree–Fock": 176.8, "MP2": 170.6, "CCSD(T)": 171.9, "ZBL": 178.7, "Kr–C": 184.1, "Molière": 252.4}, {"distance_Å": 1.0, "r²SCAN": 109.8, "LDA": 106.6, "PBE0": 110.3, "ωB97M-V": 111.2, "Hartree–Fock": 116.9, "MP2": 110.7, "CCSD(T)": 112.0, "ZBL": 118.5, "Kr–C": 121.8, "Molière": 167.7}, {"distance_Å": 1.1, "r²SCAN": 70.82, "LDA": 68.24, "PBE0": 71.45, "ωB97M-V": 72.23, "Hartree–Fock": 76.89, "MP2": 71.82, "CCSD(T)": 72.83, "ZBL": 80.23, "Kr–C": 81.99, "Molière": 112.5}, {"distance_Å": 1.2, "r²SCAN": 45.45, "LDA": 43.2, "PBE0": 46.09, "ωB97M-V": 46.77, "Hartree–Fock": 51.06, "MP2": 46.48, "CCSD(T)": 47.33, "ZBL": 55.3, "Kr–C": 55.97, "Molière": 76.11}, {"distance_Å": 1.3, "r²SCAN": 29.42, "LDA": 27.33, "PBE0": 30.05, "ωB97M-V": 30.51, "Hartree–Fock": 34.62, "MP2": 30.47, "CCSD(T)": 30.88, "ZBL": 38.73, "Kr–C": 38.63, "Molière": 51.85}, {"distance_Å": 1.4, "r²SCAN": 18.91, "LDA": 16.95, "PBE0": 19.29, "ωB97M-V": 19.81, "Hartree–Fock": 23.32, "MP2": 19.63, "CCSD(T)": 20.23, "ZBL": 27.53, "Kr–C": 26.89, "Molière": 35.54}, {"distance_Å": 1.5, "r²SCAN": 11.61, "LDA": 9.827, "PBE0": 11.99, "ωB97M-V": 12.5, "Hartree–Fock": 15.8, "MP2": 12.38, "CCSD(T)": 12.87, "ZBL": 19.84, "Kr–C": 18.86, "Molière": 24.48}, {"distance_Å": 1.6, "r²SCAN": 6.702, "LDA": 5.066, "PBE0": 7.072, "ωB97M-V": 7.584, "Hartree–Fock": 10.71, "MP2": 7.476, "CCSD(T)": 7.893, "ZBL": 14.47, "Kr–C": 13.3, "Molière": 16.94}, {"distance_Å": 1.8, "r²SCAN": 0.769, "LDA": -0.744, "PBE0": 1.21, "ωB97M-V": 1.644, "Hartree–Fock": 4.795, "MP2": 1.085, "CCSD(T)": 1.802, "ZBL": 7.971, "Kr–C": 6.709, "Molière": 8.204}, {"distance_Å": 2.0, "r²SCAN": -1.916, "LDA": -3.296, "PBE0": -1.487, "ωB97M-V": -1.01, "Hartree–Fock": 1.934, "MP2": -1.63, "CCSD(T)": -1.028, "ZBL": 4.564, "Kr–C": 3.433, "Molière": 4.023}, {"distance_Å": 2.2, "r²SCAN": -2.748, "LDA": -4.053, "PBE0": -2.309, "ωB97M-V": -1.772, "Hartree–Fock": 0.663, "MP2": -2.498, "CCSD(T)": -1.981, "ZBL": 2.697, "Kr–C": 1.776, "Molière": 1.992}], "closest_approach": {"about": "The turning point of a head-on collision with that energy in the centre-of-mass frame, by interpolating each method's energies.", "values": [{"energy_eV": 1, "distance_Å": {"r²SCAN": 1.788, "LDA": 1.721, "PBE0": 1.811, "ωB97M-V": 1.835, "Hartree–Fock": 2.127, "MP2": 1.804, "CCSD(T)": 1.842, "ZBL": 2.605, "Kr–C": 2.377, "Molière": 2.399}, "formulas'_errors_in_%_of_r²SCAN's_distance": {"ZBL": 45.7, "Kr–C": 32.9, "Molière": 34.1}, "of_the_methods_but_Hartree–Fock": {"spread_in_%_of_r²SCAN's_distance": 6.7, "against_ZBL": "all stop the atoms closer together"}}, {"energy_eV": 3, "distance_Å": {"r²SCAN": 1.706, "LDA": 1.656, "PBE0": 1.721, "ωB97M-V": 1.738, "Hartree–Fock": 1.907, "MP2": 1.721, "CCSD(T)": 1.747, "ZBL": 2.159, "Kr–C": 2.041, "Molière": 2.083}, "formulas'_errors_in_%_of_r²SCAN's_distance": {"ZBL": 26.6, "Kr–C": 19.6, "Molière": 22.1}, "of_the_methods_but_Hartree–Fock": {"spread_in_%_of_r²SCAN's_distance": 5.3, "against_ZBL": "all stop the atoms closer together"}}, {"energy_eV": 10, "distance_Å": {"r²SCAN": 1.529, "LDA": 1.497, "PBE0": 1.536, "ωB97M-V": 1.546, "Hartree–Fock": 1.617, "MP2": 1.545, "CCSD(T)": 1.553, "ZBL": 1.722, "Kr–C": 1.683, "Molière": 1.745}, "formulas'_errors_in_%_of_r²SCAN's_distance": {"ZBL": 12.7, "Kr–C": 10.1, "Molière": 14.1}, "of_the_methods_but_Hartree–Fock": {"spread_in_%_of_r²SCAN's_distance": 3.7, "against_ZBL": "all stop the atoms closer together"}}, {"energy_eV": 30, "distance_Å": {"r²SCAN": 1.296, "LDA": 1.28, "PBE0": 1.3, "ωB97M-V": 1.304, "Hartree–Fock": 1.336, "MP2": 1.304, "CCSD(T)": 1.307, "ZBL": 1.374, "Kr–C": 1.37, "Molière": 1.445}, "formulas'_errors_in_%_of_r²SCAN's_distance": {"ZBL": 6.1, "Kr–C": 5.7, "Molière": 11.6}, "of_the_methods_but_Hartree–Fock": {"spread_in_%_of_r²SCAN's_distance": 2.1, "against_ZBL": "all stop the atoms closer together"}}, {"energy_eV": 100, "distance_Å": {"r²SCAN": 1.021, "LDA": 1.015, "PBE0": 1.023, "ωB97M-V": 1.025, "Hartree–Fock": 1.037, "MP2": 1.024, "CCSD(T)": 1.026, "ZBL": 1.043, "Kr–C": 1.049, "Molière": 1.13}, "formulas'_errors_in_%_of_r²SCAN's_distance": {"ZBL": 2.1, "Kr–C": 2.7, "Molière": 10.6}, "of_the_methods_but_Hartree–Fock": {"spread_in_%_of_r²SCAN's_distance": 1.2, "against_ZBL": "all stop the atoms closer together"}}, {"energy_eV": 300, "distance_Å": {"r²SCAN": 0.768, "LDA": 0.765, "PBE0": 0.769, "ωB97M-V": 0.77, "Hartree–Fock": 0.773, "MP2": 0.769, "CCSD(T)": 0.77, "ZBL": 0.782, "Kr–C": 0.789, "Molière": 0.859}, "formulas'_errors_in_%_of_r²SCAN's_distance": {"ZBL": 1.7, "Kr–C": 2.6, "Molière": 11.8}, "of_the_methods_but_Hartree–Fock": {"spread_in_%_of_r²SCAN's_distance": 0.6, "against_ZBL": "all stop the atoms closer together"}}, {"energy_eV": 1000, "distance_Å": {"r²SCAN": 0.533, "LDA": 0.532, "PBE0": 0.533, "ωB97M-V": 0.533, "Hartree–Fock": 0.534, "MP2": 0.533, "CCSD(T)": 0.533, "ZBL": 0.541, "Kr–C": 0.547, "Molière": 0.589}, "formulas'_errors_in_%_of_r²SCAN's_distance": {"ZBL": 1.6, "Kr–C": 2.7, "Molière": 10.5}, "of_the_methods_but_Hartree–Fock": {"spread_in_%_of_r²SCAN's_distance": 0.3, "against_ZBL": "all stop the atoms closer together"}}, {"energy_eV": 3000, "distance_Å": {"r²SCAN": 0.368, "LDA": 0.3673, "PBE0": 0.3679, "ωB97M-V": 0.368, "Hartree–Fock": 0.3685, "MP2": 0.3681, "CCSD(T)": 0.3682, "ZBL": 0.3664, "Kr–C": 0.3701, "Molière": 0.3823}, "formulas'_errors_in_%_of_r²SCAN's_distance": {"ZBL": -0.4, "Kr–C": 0.6, "Molière": 3.9}, "of_the_methods_but_Hartree–Fock": {"spread_in_%_of_r²SCAN's_distance": 0.2, "against_ZBL": "all stop the atoms farther apart"}}]}, "momentum_transfer_cross_section": {"about": "The classical scattering integral of 1 − cos θ over the impact area, at that energy in the centre-of-mass frame, by our own quadrature. A calculated curve counts only where it's positive, so the pair's attraction is left out. The nuclear stopping is the energy that the moving atom loses to one at rest, integrated over the impact area, and so is that area times half its loss in a head-on collision. It's for the elements' mean masses, and leaves out electronic stopping.", "values": [{"energy_eV": 100, "area_Å²": {"r²SCAN": 3.85, "LDA": 3.79, "PBE0": 3.86, "ωB97M-V": 3.88, "MP2": 3.88, "CCSD(T)": 3.89, "ZBL": 4.05, "Kr–C": 4.09, "Molière": 4.68}, "formulas'_errors_in_%_of_r²SCAN's_area": {"ZBL": 5.2, "Kr–C": 6.3, "Molière": 21.6}, "nuclear_stopping": {"Sc on As": {"energy_in_the_laboratory_eV": 160, "eV_Å²": {"r²SCAN": 289.0, "ZBL": 304.0}}, "As on Sc": {"energy_in_the_laboratory_eV": 267, "eV_Å²": {"r²SCAN": 481.0, "ZBL": 506.0}}}}, {"energy_eV": 300, "area_Å²": {"r²SCAN": 2.3, "LDA": 2.28, "PBE0": 2.3, "ωB97M-V": 2.31, "MP2": 2.31, "CCSD(T)": 2.31, "ZBL": 2.35, "Kr–C": 2.39, "Molière": 2.82}, "formulas'_errors_in_%_of_r²SCAN's_area": {"ZBL": 2.1, "Kr–C": 4.0, "Molière": 22.6}, "nuclear_stopping": {"Sc on As": {"energy_in_the_laboratory_eV": 480, "eV_Å²": {"r²SCAN": 518.0, "ZBL": 528.0}}, "As on Sc": {"energy_in_the_laboratory_eV": 800, "eV_Å²": {"r²SCAN": 863.0, "ZBL": 881.0}}}}, {"energy_eV": 1000, "area_Å²": {"r²SCAN": 1.14, "LDA": 1.13, "PBE0": 1.14, "ωB97M-V": 1.14, "MP2": 1.14, "CCSD(T)": 1.14, "ZBL": 1.18, "Kr–C": 1.2, "Molière": 1.42}, "formulas'_errors_in_%_of_r²SCAN's_area": {"ZBL": 3.7, "Kr–C": 6.0, "Molière": 24.9}, "nuclear_stopping": {"Sc on As": {"energy_in_the_laboratory_eV": 1600, "eV_Å²": {"r²SCAN": 851.0, "ZBL": 883.0}}, "As on Sc": {"energy_in_the_laboratory_eV": 2667, "eV_Å²": {"r²SCAN": 1420.0, "ZBL": 1470.0}}}}, {"energy_eV": 3000, "area_Å²": {"r²SCAN": 0.567, "LDA": 0.565, "PBE0": 0.567, "ωB97M-V": 0.568, "MP2": 0.568, "CCSD(T)": 0.568, "ZBL": 0.567, "Kr–C": 0.58, "Molière": 0.648}, "formulas'_errors_in_%_of_r²SCAN's_area": {"ZBL": 0.0, "Kr–C": 2.3, "Molière": 14.2}, "nuclear_stopping": {"Sc on As": {"energy_in_the_laboratory_eV": 4800, "eV_Å²": {"r²SCAN": 1280.0, "ZBL": 1280.0}}, "As on Sc": {"energy_in_the_laboratory_eV": 8000, "eV_Å²": {"r²SCAN": 2130.0, "ZBL": 2130.0}}}}]}, "electronic_states": {"about": "In r²SCAN. The screening is the energy as a share of the bare nuclei's repulsion. The spin is the excess of electrons with one spin over those with the other, or 2S. Where S² is well over S(S + 1), the determinant mixes several spin states, and its spin needn't be the true ground state's. Other methods' spins are given where their lowest configuration's differs. A dipole is positive if the second atom's end is. The next configuration's energy is over the lowest's, and is given only where one that was run lies within 1 eV. It has to differ in its numbers of σ, π, δ or φ electrons, or of doubly filled orbitals.", "values": [{"distance_Å": 0.25, "screening": 0.19, "electrons": "22 σ, 24 π, 8 δ", "spin": 0, "S²": 0.0, "highest_filled_level_eV": -5.72, "dipole_D": -1.55, "starts_tried": 9}, {"distance_Å": 0.3, "screening": 0.148, "electrons": "22 σ, 24 π, 8 δ", "spin": 0, "S²": 0.0, "highest_filled_level_eV": -4.92, "dipole_D": -2.44, "starts_tried": 9}, {"distance_Å": 0.35, "screening": 0.119, "electrons": "22 σ, 24 π, 8 δ", "spin": 0, "S²": 0.0, "highest_filled_level_eV": -4.7, "dipole_D": -2.97, "starts_tried": 11}, {"distance_Å": 0.4, "screening": 0.0974, "electrons": "22 σ, 24 π, 8 δ", "spin": 0, "S²": 0.0, "highest_filled_level_eV": -5.01, "dipole_D": -4.08, "starts_tried": 14}, {"distance_Å": 0.45, "screening": 0.0777, "electrons": "24 σ, 24 π, 6 δ", "spin": 2, "S²": 2.01, "highest_filled_level_eV": -4.81, "dipole_D": -3.98, "next_configuration_eV": 0.19, "starts_tried": 19}, {"distance_Å": 0.5, "screening": 0.0616, "electrons": "24 σ, 23 π, 7 δ", "spin": 2, "S²": 2.01, "highest_filled_level_eV": -3.96, "dipole_D": -3.02, "next_configuration_eV": 0.94, "starts_tried": 18}, {"distance_Å": 0.6, "screening": 0.0407, "electrons": "24 σ, 23 π, 7 δ", "spin": 2, "S²": 2.01, "highest_filled_level_eV": -3.66, "dipole_D": -3.41, "next_configuration_eV": 0.24, "starts_tried": 21}, {"distance_Å": 0.7, "screening": 0.0287, "electrons": "24 σ, 23 π, 7 δ", "spin": 2, "S²": 2.01, "highest_filled_level_eV": -3.77, "dipole_D": -3.52, "next_configuration_eV": 0.6, "starts_tried": 20}, {"distance_Å": 0.8, "screening": 0.0209, "electrons": "24 σ, 24 π, 6 δ", "spin": 2, "S²": 2.01, "highest_filled_level_eV": -4.23, "dipole_D": -4.64, "next_configuration_eV": 0.96, "starts_tried": 21}, {"distance_Å": 0.9, "screening": 0.0153, "electrons": "24 σ, 24 π, 6 δ", "spin": 2, "S²": 2.01, "highest_filled_level_eV": -3.7, "dipole_D": -4.27, "next_configuration_eV": 0.85, "starts_tried": 20}, {"distance_Å": 1.0, "screening": 0.011, "electrons": "24 σ, 24 π, 6 δ", "spin": 2, "S²": 2.01, "highest_filled_level_eV": -2.65, "dipole_D": -3.94, "next_configuration_eV": 0.73, "starts_tried": 18}, {"distance_Å": 1.1, "screening": 0.00781, "electrons": "25 σ, 24 π, 5 δ", "spin": 2, "S²": 2.0, "highest_filled_level_eV": -3.37, "dipole_D": -0.75, "next_configuration_eV": 0.31, "starts_tried": 20}, {"distance_Å": 1.2, "screening": 0.00547, "electrons": "25 σ, 24 π, 5 δ", "spin": 2, "S²": 2.0, "highest_filled_level_eV": -3.41, "dipole_D": -1.31, "starts_tried": 15}, {"distance_Å": 1.3, "screening": 0.00383, "electrons": "25 σ, 24 π, 5 δ", "spin": 2, "S²": 2.0, "highest_filled_level_eV": -3.05, "dipole_D": -1.6, "spin_in_other_methods": {"LDA": 0, "ωB97M-V": 0, "CCSD(T)": 0}, "next_configuration_eV": 0.52, "starts_tried": 15}, {"distance_Å": 1.4, "screening": 0.00265, "electrons": "26 σ, 24 π, 4 δ", "spin": 2, "S²": 2.0, "highest_filled_level_eV": -3.47, "dipole_D": -0.33, "next_configuration_eV": 0.36, "starts_tried": 13}, {"distance_Å": 1.5, "screening": 0.00175, "electrons": "26 σ, 24 π, 4 δ", "spin": 2, "S²": 2.0, "highest_filled_level_eV": -3.77, "dipole_D": -1.4, "starts_tried": 13}, {"distance_Å": 1.6, "screening": 0.00107, "electrons": "26 σ, 24 π, 4 δ", "spin": 2, "S²": 2.0, "highest_filled_level_eV": -3.77, "dipole_D": -2.21, "next_configuration_eV": 0.13, "starts_tried": 15}, {"distance_Å": 1.8, "screening": 0.000139, "electrons": "26 σ, 24 π, 4 δ", "spin": 0, "S²": 0.1, "highest_filled_level_eV": -3.94, "dipole_D": -4.43, "spin_in_other_methods": {"Hartree–Fock": 2}, "next_configuration_eV": 0.35, "starts_tried": 14}, {"distance_Å": 2.0, "screening": -0.000384, "electrons": "26 σ, 24 π, 4 δ", "spin": 0, "S²": 0.0, "highest_filled_level_eV": -4.35, "dipole_D": -5.86, "next_configuration_eV": 0.64, "starts_tried": 16}, {"distance_Å": 2.2, "screening": -0.000606, "electrons": "26 σ, 24 π, 4 δ", "spin": 0, "S²": 0.0, "highest_filled_level_eV": -4.41, "dipole_D": -6.59, "next_configuration_eV": 0.6, "starts_tried": 15}]}, "convergence_with_the_basis": [{"distance_Å": 0.35, "r²SCAN_eV": {"double_zeta": 3429.6, "triple_zeta": 3388.4, "quadruple_zeta": 3385.6}, "triple_over_quadruple_in_%": 0.1}, {"distance_Å": 0.8, "r²SCAN_eV": {"double_zeta": 265.4, "triple_zeta": 261.2, "quadruple_zeta": 260.5}, "triple_over_quadruple_in_%": 0.2}, {"distance_Å": 1.3, "r²SCAN_eV": {"double_zeta": 29.96, "triple_zeta": 29.42, "quadruple_zeta": 29.31}, "triple_over_quadruple_in_%": 0.4}, {"distance_Å": 1.6, "r²SCAN_eV": {"double_zeta": 6.839, "triple_zeta": 6.702, "quadruple_zeta": 6.67}, "triple_over_quadruple_in_%": 0.5}], "against_VASP": {"about": "How close VASP's PAW files can come. These are other runs than those above: r²SCAN without spin and with Fermi smearing of 0.3 eV, for the pair and its atoms, so that both codes treat spin and occupations alike. The values are free energies. VASP had its PBE-made files, a cubic box of 11 Å and the stated cutoff. Its error is against PySCF with all electrons, and includes those of its frozen cores, its overlapping spheres, its cutoff and its box, and that of PySCF's basis. The box's reached 3.5% in tests with Cs, at 3 eV. VASP's error is given as a percentage only where the all-electron repulsion is over 3 eV. A null is a run that didn't converge or finish, as VASP's may not where its spheres overlap far.", "values": [{"distance_Å": 0.9, "all_electrons_eV": 169.0, "VASP_eV": {"Sc and As at 400 eV": 49.12, "Sc_sv and As_d at 400 eV": 229.1, "Sc_sv_GW and As_sv_GW at 900 eV": 193.8}, "error_in_%": {"Sc and As at 400 eV": -70.9, "Sc_sv and As_d at 400 eV": 35.6, "Sc_sv_GW and As_sv_GW at 900 eV": 14.7}}, {"distance_Å": 1.0, "all_electrons_eV": 109.1, "VASP_eV": {"Sc and As at 400 eV": 37.71, "Sc_sv and As_d at 400 eV": 136.0, "Sc_sv_GW and As_sv_GW at 900 eV": 115.5}, "error_in_%": {"Sc and As at 400 eV": -65.4, "Sc_sv and As_d at 400 eV": 24.7, "Sc_sv_GW and As_sv_GW at 900 eV": 5.9}}, {"distance_Å": 1.1, "all_electrons_eV": 69.91, "VASP_eV": {"Sc and As at 400 eV": 29.11, "Sc_sv and As_d at 400 eV": 79.81, "Sc_sv_GW and As_sv_GW at 900 eV": 70.97}, "error_in_%": {"Sc and As at 400 eV": -58.4, "Sc_sv and As_d at 400 eV": 14.2, "Sc_sv_GW and As_sv_GW at 900 eV": 1.5}}, {"distance_Å": 1.2, "all_electrons_eV": 44.69, "VASP_eV": {"Sc and As at 400 eV": 22.43, "Sc_sv and As_d at 400 eV": 46.81, "Sc_sv_GW and As_sv_GW at 900 eV": 44.64}, "error_in_%": {"Sc and As at 400 eV": -49.8, "Sc_sv and As_d at 400 eV": 4.7, "Sc_sv_GW and As_sv_GW at 900 eV": -0.1}}, {"distance_Å": 1.3, "all_electrons_eV": 28.5, "VASP_eV": {"Sc and As at 400 eV": 17.15, "Sc_sv and As_d at 400 eV": 27.83, "Sc_sv_GW and As_sv_GW at 900 eV": 28.39}, "error_in_%": {"Sc and As at 400 eV": -39.8, "Sc_sv and As_d at 400 eV": -2.3, "Sc_sv_GW and As_sv_GW at 900 eV": -0.4}}, {"distance_Å": 1.4, "all_electrons_eV": 17.96, "VASP_eV": {"Sc and As at 400 eV": 12.89, "Sc_sv and As_d at 400 eV": 16.89, "Sc_sv_GW and As_sv_GW at 900 eV": 17.92}, "error_in_%": {"Sc and As at 400 eV": -28.2, "Sc_sv and As_d at 400 eV": -6.0, "Sc_sv_GW and As_sv_GW at 900 eV": -0.2}}, {"distance_Å": 1.5, "all_electrons_eV": 10.76, "VASP_eV": {"Sc and As at 400 eV": 9.118, "Sc_sv and As_d at 400 eV": 10.16, "Sc_sv_GW and As_sv_GW at 900 eV": 10.76}, "error_in_%": {"Sc and As at 400 eV": -15.3, "Sc_sv and As_d at 400 eV": -5.6, "Sc_sv_GW and As_sv_GW at 900 eV": -0.1}}, {"distance_Å": 1.6, "all_electrons_eV": 5.683, "VASP_eV": {"Sc and As at 400 eV": 5.454, "Sc_sv and As_d at 400 eV": 5.557, "Sc_sv_GW and As_sv_GW at 900 eV": 5.69}, "error_in_%": {"Sc and As at 400 eV": -4.0, "Sc_sv and As_d at 400 eV": -2.2, "Sc_sv_GW and As_sv_GW at 900 eV": 0.1}}, {"distance_Å": 1.8, "all_electrons_eV": -0.338, "VASP_eV": {"Sc and As at 400 eV": -0.237, "Sc_sv and As_d at 400 eV": -0.186, "Sc_sv_GW and As_sv_GW at 900 eV": -0.321}}, {"distance_Å": 2.0, "all_electrons_eV": -2.998, "VASP_eV": {"Sc and As at 400 eV": -3.023, "Sc_sv and As_d at 400 eV": -2.901, "Sc_sv_GW and As_sv_GW at 900 eV": -2.971}}, {"distance_Å": 2.2, "all_electrons_eV": -3.895, "VASP_eV": {"Sc and As at 400 eV": -3.95, "Sc_sv and As_d at 400 eV": -3.837, "Sc_sv_GW and As_sv_GW at 900 eV": -3.868}}]}, "notes_on_the_results": {"doubts": ["At 1.3 Å a coupled-cluster amplitude is over 0.25, so one determinant describes the pair poorly, and MP2 and CCSD(T) are less sure there."]}, "run_times": ["a free atom's levels in PySCF, in r²SCAN and then Hartree–Fock, to choose its frozen core, 2 runs (1 atoms): 3 to 15 s each on 16 vCPUs (AMD EPYC, Intel Xeon).", "all-electron runs of a free atom in PySCF: a search of its configurations in r²SCAN, and then LDA, PBE0, ωB97M-V, Hartree–Fock, MP2 and CCSD(T), 2 runs (1 atoms): 35 to 42 s each on 16 vCPUs (AMD EPYC).", "all-electron runs of the pair at each distance in PySCF: a search of its configurations in r²SCAN, and then LDA, PBE0, ωB97M-V, Hartree–Fock, MP2 and CCSD(T) (2 atoms): 3,166 s on 32 vCPUs (AMD EPYC).", "a search of the pair's configurations, in all-electron Hartree–Fock in PySCF (2 atoms): 1,329 s on 16 vCPUs (AMD EPYC).", "all-electron runs of a free atom in PySCF, from each high-spin filling of its s and d orbitals: r²SCAN, LDA, PBE0, ωB97M-V, Hartree–Fock, MP2 and CCSD(T) (1 atoms): 57 s on 16 vCPUs (AMD EPYC).", "all-electron r²SCAN single points without spin in PySCF, of the pair and its atoms (2 atoms): 126 s on 16 vCPUs (AMD EPYC)."]}